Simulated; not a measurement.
{"formula": "CrPdAu2", "space_group": "P4/mmm", "property": "magnetic moments under pressure", "method": {"name": "r²SCAN, from cells of slightly less and more volume with the shape and atoms relaxed, at 0 K", "program": "dft", "known_error": "In our tests of r²SCAN on three strongly magnetic metals, the net moment's fall with pressure was within 12% of the measured one in two of them, but three times too small in YFe₂, and in 29 crystals whose d ln m/d ln V was 1 or more, another meta-GGA found no magnetic order in half, and typically differed by a factor of two in the rest."}, "notes": ["The values leave out spin–orbit coupling.", "The remaining notes are on the crystal's structure and ground state.", "r²SCAN can give a metal moments that are too large, or that the real one lacks, and can choose the wrong order."], "values": {"log_moment_slope_with_log_volume": 0.33, "hydrostatic_bulk_modulus_GPa": 146}, "structure": {"cell": {"a": 4.082, "c": 3.914}, "sites": [["Cr", "1a", 0, 0, 0], ["Pd", "1c", 0.5, 0.5, 0], ["Au", "2e", 0, 0.5, 0.5]], "relaxed_in": "r²SCAN", "starting_structure": "a calculated one from the Alexandria database"}, "ground_state": {"method": "r²SCAN", "program": "dft", "energy_above_hull_meV_per_atom": 0, "magnetic_order": "antiferromagnetic"}, "notes_on_the_results": {"notes": ["With 2% less and more volume (steps of 0.02 in ln V), and the shape and atoms relaxed, in the same magnetic order, the pressure changes by +3.08 and −2.75 GPa, which is a bulk modulus of 146 GPa. Each 1% of volume changes a by 0.41% and c by 0.18%.", "The integral of the spin density's size, which is 1.09 μB per atom, changes by −0.66% when squeezed and by +0.65% when stretched, so d ln m/d ln V is 0.33."]}, "run_times": {"this_property": ["r²SCAN relaxation in a fixed cell, 5 runs (8 atoms, 9×9×9 k-mesh, spin-polarised, 1 step): 9 to 13 s each on 16 vCPUs (AMD EPYC), summing to 56 s."]}}